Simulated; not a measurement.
{"formula": "CuAsTeO6", "space_group": "P-31c", "property": "electronic permittivity and Born charges", "method": {"name": "HSE06 perturbation theory, with the ions held, on the structure from r²SCAN", "program": "dft", "known_error": "In our tests of HSE06 on 19 crystals without moments, the electronic permittivity was typically 2% from the measured one, and at worst 35% too low."}, "notes": ["HSE06, or a U, can also open a gap in a crystal that is really a metal, and an insulator's response then doesn't apply to it.", "The structure's stability wasn't tested in HSE06.", "The remaining notes are on the crystal's structure and ground state.", "r²SCAN binds monovalent Cu in oxides too weakly against divalent Cu and the metal, by about 0.1 eV for each Cu atom in our test against measurement. So it makes Cu₂O unstable against CuO and Cu, though the real one is stable.", "The ground state's two gaps alone don't show whether spin–orbit coupling has inverted the bands.", "r²SCAN puts Cu's and Ag's filled d levels too high, so such a compound's gap is typically 0.8 to 1.5 eV too narrow, and can close."], "caution": "Some of these results are doubtful; see the notes after them.", "values": {"electronic_permittivity": null, "refractive_index": null, "principal_refractive_indices": null, "birefringence": null, "reflectance_below_the_gap": null, "electronic_polarisability_Å3_per_formula_unit": null, "electronic_permittivity_tensor": null, "born_charges_e": null}, "structure": {"cell": {"a": 5.013, "c": 9.336}, "sites": [["Cu", "2b", 0, 0, 0], ["As", "2c", "1/3", "2/3", 0.25], ["Te", "2d", "2/3", "1/3", 0.25], ["O", "12i", 0.0147, 0.3721, 0.1381]], "relaxed_in": "r²SCAN", "starting_structure": "a calculated one from the Alexandria database"}, "ground_state": {"method": "r²SCAN", "program": "dft", "energy_above_hull_meV_per_atom": 108, "magnetic_order": "none"}, "notes_on_the_results": {"notes": ["The numbers that follow are only as calculated, and are too unsure to count as results. In HSE06 the least direct gap is under our limit of 0.3 eV, below which the response to a field may not be converged.", "Electronic permittivity ε∞, with the ions held: 5.22 in the plane of a and b and 4.33 along c, with a mean of 4.92. Well below the gap and above the vibrations, the mean gives a refractive index of 2.218, and the birefringence is 0.203, with the lower index for a field along c.", "Born charges in e, as means over directions: Cu +1.29, As +4.32 (principal values +2.72, +5.12 and +5.12), Te +4.71 (principal values +3.25, +5.44 and +5.44), O −1.72 (principal values −2.58, −1.49 and −1.09).", "The crystal has no gap in r²SCAN, and a separate run found one of 0.30 eV in HSE06. Band gap in HSE06, with spin–orbit coupling: 0.28 eV, against 0.30 eV without it.", "Where the gap without exact exchange is narrow or closed, as it is here, HSE06's electronic permittivity can be far off."]}, "run_times": {"this_property": ["HSE06 single point (18 atoms, 48 k-points): 23 s on 16 vCPUs (Intel Xeon).", "HSE06 DFPT permittivity and Born charges with their ground state (18 atoms, 48 k-points): 12 min on 16 vCPUs (Intel Xeon).", "Together these used 3.3 vCPU-hours."]}}